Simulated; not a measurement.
{"formula": "Cs2P3", "space_group": "Fmmm", "property": "band gap under pressure", "method": {"name": "r²SCAN+rVV10, from cells of slightly less and more volume with the shape and atoms relaxed, at 0 K", "program": "our DFT code", "known_error": "In our tests of r²SCAN on nine mostly stiff crystals without moments, the gap's dE/d ln V was on average 1.0 eV from the measured one and its dE/dP 7 meV per GPa, though a soft crystal's error per GPa can be many times that."}, "caution": "Some of these results are doubtful; see the notes after them.", "structure": {"cell": {"a": 9.389, "b": 9.996, "c": 14.922}, "sites": [["Cs", "8f", 0.25, 0.25, 0.25], ["Cs", "8h", 0, 0.2135, 0], ["P", "8i", 0, 0, 0.355], ["P", "16n", 0.1977, 0, 0.428]], "relaxed_in": "r²SCAN+rVV10", "starting_structure": "a measured one from the Crystallography Open Database"}, "values": {"gap_slope_with_pressure_meV_per_GPa": -40.3, "gap_slope_with_log_volume_eV": 0.7, "least_direct_gap_slope_with_log_volume_eV": 0.7, "hydrostatic_bulk_modulus_GPa": 17.4}, "ground_state": {"method": "r²SCAN+rVV10", "program": "our DFT code", "energy_above_hull_meV_per_atom": 0, "band_gap_eV": 1.01, "magnetic_order": "none"}, "repeats": [{"of": "a calculation under pressure", "report": ["This is VASP's calculation of the response to pressure, in r²SCAN+rVV10, after the crystal was relaxed again.", "Under pressure: with 2% less and more volume (steps of 0.02 in ln V), and the shape and atoms relaxed, the pressure changes by +0.37 and −0.33 GPa, which is a bulk modulus of 17.5 GPa.", "The r²SCAN+rVV10 gap changes by −15 meV when squeezed and by +12 meV when stretched, so dE/d ln V is 0.68 eV and dE/dP is −39.0 meV per GPa.", "The gap stays direct, so the least direct gap has the same slope.", "To allow for noise, this repeat takes a kink 1.5 times as large as a first run would. It may leave a strained cell's shape less fully relaxed, and doesn't refine its search for the band edges."], "run_times": {"this_calculation": ["The learned potential PET-OMat, finite-difference Hessian to precondition DFT's relaxation, 4 runs (10 atoms): 8 to 12 s each on 4 vCPUs (AMD EPYC), summing to 37 s."]}}], "notes_on_the_results": {"notes": ["With 2% less and more volume (steps of 0.02 in ln V), and the shape and atoms relaxed, the pressure changes by +0.36 and −0.33 GPa, which is a bulk modulus of 17.4 GPa. Each 1% of volume changes a by 0.35%, b by 0.19% and c by 0.46%.", "The r²SCAN+rVV10 gap changes by −16 meV when squeezed and by +12 meV when stretched, so dE/d ln V is 0.70 eV and dE/dP is −40.3 meV per GPa.", "The gap stays direct, so the least direct gap has nearly the same slope.", "Its elastic constants didn't settle whether the structure is mechanically stable, and these results are for it with its symmetry kept.", "A slope of under 1 eV in the volume is within the method's error, so even its sign is unsure.", "The remaining notes are on the crystal's structure and ground state.", "At its size, the gap in r²SCAN+rVV10 is typically 20 to 40% too narrow, by our tests, and can be under half the real one."]}, "run_times": {"this_property": ["Our DFT code, r²SCAN+rVV10 relaxation in a fixed cell, 8 runs (10 atoms, 128 k-points): from 8 s (2 steps) to 14 s (4 steps) on 16 vCPUs (AMD EPYC), summing to 80 s.", "Our DFT code, r²SCAN+rVV10 single point with band energies, 3 runs (10 atoms, bands at 41 k-points): from 6 s (75 k-points) to 7 s (32 k-points) on 16 vCPUs (AMD EPYC), summing to 20 s.", "Together these used 27 vCPU-minutes."]}}